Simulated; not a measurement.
{"formula": "Ba2SrO3", "space_group": "P-3m1", "property": "band gap under pressure", "method": {"name": "r²SCAN, from cells of slightly less and more volume with the shape and atoms relaxed, at 0 K", "program": "dft", "known_error": "In our tests of r²SCAN on nine mostly stiff crystals without moments, the gap's dE/d ln V was on average 1.0 eV from the measured one and its dE/dP 7 meV per GPa, though a soft crystal's error per GPa can be many times that."}, "notes": ["The remaining notes are on the crystal's structure and ground state.", "The gap in r²SCAN is typically 20 to 30% too narrow, by our tests."], "values": {"gap_slope_with_pressure_meV_per_GPa": -36.9, "gap_slope_with_log_volume_eV": 2.97, "least_direct_gap_slope_with_log_volume_eV": 2.97, "hydrostatic_bulk_modulus_GPa": 80.5}, "structure": {"cell": {"a": 3.822, "c": 9.419}, "sites": [["Ba", "2d", "1/3", "2/3", 0.3265], ["Sr", "1a", 0, 0, 0], ["O", "1b", 0, 0, 0.5], ["O", "2d", "1/3", "2/3", 0.8467]], "relaxed_in": "r²SCAN", "starting_structure": "a calculated one from the Open Quantum Materials Database"}, "ground_state": {"method": "r²SCAN", "program": "dft", "energy_above_hull_meV_per_atom": 21, "band_gap_eV": 2.77, "magnetic_order": "none"}, "notes_on_the_results": {"notes": ["With 2% less and more volume (steps of 0.02 in ln V), and the shape and atoms relaxed, the pressure changes by +1.68 and −1.54 GPa, which is a bulk modulus of 80.5 GPa. Each 1% of volume changes a by 0.35% and c by 0.31%.", "The r²SCAN gap changes by −62 meV when squeezed and by +57 meV when stretched, so dE/d ln V is 2.97 eV and dE/dP is −36.9 meV per GPa.", "The gap stays direct, so the least direct gap has nearly the same slope."]}, "run_times": {"this_property": ["r²SCAN relaxation in a fixed cell, 5 runs (6 atoms, 400 k-points): from 9 s (1 step) to 17 s (4 steps) on 4 vCPUs (AMD EPYC), summing to 63 s.", "r²SCAN single point with band energies, 3 runs (6 atoms, 72 k-points): from 6 s (bands at 33 k-points) to 7 s (bands at 48 k-points) on 4 vCPUs (AMD EPYC), summing to 19 s.", "Together these used 5.5 vCPU-minutes."]}}